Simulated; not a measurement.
{"material": "amorphous SiO₂/largely crystalline HfO₂ with an oxide layer of Ag, at 10.9×10¹⁴ cations/cm²", "family": "thinner and thicker dipole layers between amorphous silica and largely crystalline hafnia", "design": {"dopant": "Ag", "codopant": null, "share": 50, "cations": 12}, "added_cations_1e14_per_cm2": {"Ag": 10.88}, "method": "Learned potentials made this structure. NEP89 quenched the two films, and PET-MAD relaxed them, and then, with every mass set to 25 u, melted the middle of the stack at 5000 K, held it at 3200 K for 4.5 ps, cooled it to 1400 K in 9 ps and then to 100 K, and relaxed it. r²SCAN at 500 eV (PAW, Γ point, dipole correction) then relaxed it for up to 12 steps, towards 0.12 eV/Å. Atoms tagged 0 stayed where the potentials put them, and those tagged 2 moved as one body. The undoped stacks' and crystalline oxides' values were calculated beforehand in the DFT code, with the same PAW files. A threshold shift is the vacuum step of a blank, which is the same stack with a layer of HfO₂, less this stack's. The blank's layer has as many cations as this one. What HSE06 adds to the blank is taken from a blank with eight. No cell was tested for whether bonds still join the silica to the hafnia.", "check_against_measurements": "At this dose the method failed its check. With La, Al and Y, mean shifts from the blank were 0.37 V off, where predicting no shift gives 0.29, though the three came out in the measured order. From the stack with no layer, which wasn't the check's zero, they were 0.20 V off. The measured values were interpolated or scaled from other doses, and the other elements and quantities are unchecked at this one. No measured shift was compared for Ag.", "limits": "There is no silicon channel, gate metal or fixed charge, and the layer was put at the interface by hand. The potentials have no explicit long-range electrostatics. PET-MAD's energies favour large dipoles more than r²SCAN's do, so it probably exaggerates differences between layers. The slab's free faces can set its gap. The melt's height is fixed by an assumed volume for each oxide, which the added thickness mostly repeats.", "note": "This is one small glass. Its step scatters from glass to glass by 0.6 to 1.2 V, depending on the layer, so only the mean of many is a prediction. A state's shares are as the DFT code divides it among the atoms, and another division would give other shares.", "zero_of_the_shifts": "The blank only adds HfO₂ to HfO₂, which should shift nothing, yet its vacuum step lies 0.41 ± 0.05 V from that of the stack with no layer, for an unknown cause. So the zero of these shifts is unsure by about that much, and those from the blank were mostly more negative than the measured ones.", "threshold_shift_of_all_cells_V": {"mean": -1.134, "standard_error": 0.082, "cells": 111, "mean_from_the_stack_with_no_layer": -0.73}, "left_out_of_the_mean_because": "the gap was under 0.2 eV", "r2SCAN": {"vacuum_step_hafnia_less_silica_eV": -0.373, "slab_gap_eV": 0.081, "highest_filled_state_shares": {"O": 0.95, "Si": 0.0, "Hf": 0.05, "Ag": 0.0}, "lowest_empty_state_shares": {"O": 0.47, "Si": 0.01, "Hf": 0.01, "Ag": 0.5}, "threshold_shift_V": -0.696, "largest_force_left_eV_per_angstrom": 0.824, "dopants": {"Ag": {"effective_coordination_number": 2.38, "oxygen_bond_angstrom": 2.269, "share_of_its_oxygens_on_Si": 0.67, "share_of_its_oxygens_on_Hf": 0.43}}, "Si_O_Si_bridges": 44, "oxygens_on_one_Si": 9, "O_O_bonds": 0}, "structure_from_the_learned_potentials": {"cell_angstrom": [10.5, 10.5, 29.0], "elements": "O O Si O Si O Si O O O O Si O Si O O Si O O O O O O Si O O O O Si O O O Si Si Si O O Si O O Si O Si O O Si Si O O Si O Si Si O Si Si O O O O O O O O O O O Si O O Si Si O O Hf Hf O O O Hf Hf O O O O Hf Hf O Hf O Hf Hf O O O O O O O Hf Hf O O O O O O O O O Hf Hf O O O Hf Hf O O Hf O Hf O O O O Hf O Hf Hf O Hf Hf O O O O O Hf O Hf O O O Ag O O O Ag Ag Ag Ag Ag O Ag Ag Ag Ag O O Ag Ag", "tags": "000011001110110101010000001100001000010110110011101011110100011001001010111221221112122122212111212211112111122112121222212221112221122212121221111111111111111111", "positions_angstrom": [[2.664, 7.051, 7.266], [5.564, 3.476, 7.737], [6.219, 0.589, 6.767], [2.446, 10.055, 8.677], [3.732, 4.842, 12.219], [7.875, 0.132, 10.194], [6.163, 3.412, 6.236], [1.375, 8.033, 5.233], [7.526, 2.82, 9.974], [6.688, 6.699, 9.838], [9.35, 8.835, 11.373], [8.824, 4.387, 7.055], [4.894, 5.7, 11.501], [4.771, 2.272, 11.324], [7.292, 1.156, 7.879], [0.084, 6.622, 12.042], [5.41, 6.345, 5.743], [4.098, 7.22, 9.563], [6.736, 7.254, 5.434], [0.003, 0.01, 9.719], [0.376, 8.959, 7.484], [8.032, 5.595, 7.734], [9.531, 3.603, 8.295], [0.558, 3.048, 8.317], [3.46, 4.846, 8.315], [6.916, 9.828, 6.032], [4.458, 3.469, 12.629], [5.478, 1.154, 10.066], [0.179, 8.973, 5.886], [4.008, 6.889, 5.049], [3.392, 2.081, 8.337], [5.607, 4.732, 5.419], [1.928, 2.835, 11.213], [7.649, 8.38, 6.225], [3.836, 6.4, 8.193], [9.908, 4.815, 5.914], [5.872, 1.86, 5.77], [9.324, 10.364, 10.846], [5.21, 6.528, 7.342], [0.99, 8.158, 9.963], [10.219, 1.795, 13.24], [7.77, 8.082, 7.835], [5.324, 6.978, 10.65], [9.279, 6.821, 9.673], [9.162, 8.438, 5.587], [3.307, 0.58, 7.715], [7.93, 6.794, 8.804], [9.493, 0.859, 12.104], [9.199, 3.07, 13.635], [0.934, 4.253, 5.808], [2.402, 4.389, 11.405], [4.21, 3.451, 8.601], [7.042, 1.394, 9.513], [3.154, 1.737, 11.255], [0.932, 9.419, 8.938], [2.673, 5.674, 14.951], [0.987, 2.714, 5.187], [4.658, 3.477, 10.152], [1.383, 4.032, 7.338], [1.86, 5.415, 5.175], [4.829, 0.07, 7.463], [1.111, 2.872, 9.809], [0.099, 1.054, 14.575], [2.594, 0.757, 6.26], [7.766, 3.491, 6.255], [0.945, 2.504, 12.441], [0.278, 0.039, 5.379], [2.464, 6.873, 5.646], [5.399, 8.171, 11.726], [0.528, 1.597, 7.568], [10.198, 7.535, 10.821], [1.073, 1.298, 6.039], [9.953, 5.071, 18.175], [2.804, 9.162, 16.157], [6.943, 5.769, 19.912], [2.512, 8.709, 23.53], [1.041, 8.712, 22.137], [2.856, 0.243, 19.43], [9.012, 8.72, 21.93], [2.514, 1.707, 23.53], [3.489, 2.148, 19.859], [7.894, 1.946, 17.851], [1.368, 6.533, 15.39], [1.366, 10.46, 23.951], [5.026, 3.543, 20.339], [2.513, 5.205, 23.528], [10.429, 3.458, 22.414], [10.356, 3.604, 20.299], [7.766, 5.21, 23.514], [3.811, 6.958, 23.9], [5.176, 6.959, 22.424], [9.454, 3.216, 18.627], [3.809, 10.458, 23.905], [0.196, 9.988, 20.259], [2.366, 3.8, 20.135], [5.818, 1.582, 12.471], [9.012, 1.709, 21.932], [0.801, 8.226, 18.314], [1.044, 5.208, 22.131], [5.173, 10.459, 22.427], [0.839, 5.398, 19.684], [3.099, 1.367, 16.663], [0.518, 2.591, 17.559], [2.246, 5.521, 18.128], [3.758, 8.713, 21.944], [3.847, 3.402, 18.166], [7.948, 7.165, 19.092], [2.37, 6.735, 20.315], [5.215, 6.7, 20.388], [6.288, 8.71, 22.131], [5.177, 3.458, 22.424], [3.789, 10.186, 17.496], [5.611, 5.294, 18.419], [6.29, 1.707, 22.138], [5.32, 1.312, 18.806], [10.431, 6.96, 22.413], [1.947, 8.748, 19.924], [9.063, 6.962, 23.882], [6.62, 10.457, 23.949], [7.765, 8.711, 23.516], [9.016, 5.211, 21.929], [3.801, 5.318, 19.631], [1.366, 3.459, 23.951], [9.061, 10.462, 23.893], [3.762, 1.706, 21.944], [7.614, 9.939, 19.96], [7.103, 0.139, 18.266], [7.593, 3.958, 19.316], [7.767, 1.708, 23.52], [10.428, 10.462, 22.417], [3.81, 3.455, 23.9], [2.222, 7.491, 17.0], [6.0, 3.224, 18.197], [6.29, 5.21, 22.13], [6.621, 3.463, 23.945], [1.368, 6.957, 23.946], [10.315, 7.046, 20.362], [9.06, 3.461, 23.885], [9.233, 8.751, 19.568], [3.762, 5.205, 21.944], [2.293, 3.094, 16.882], [1.044, 1.71, 22.135], [6.622, 6.961, 23.944], [8.713, 9.518, 17.652], [8.648, 6.35, 16.927], [3.416, 8.387, 18.525], [3.263, 5.826, 13.43], [2.44, 4.091, 15.202], [9.912, 4.905, 12.848], [9.8, 10.424, 16.095], [6.922, 8.276, 16.027], [8.112, 6.523, 14.239], [5.771, 2.6, 14.382], [3.807, 6.374, 15.92], [5.342, 7.392, 13.898], [8.366, 2.404, 15.617], [6.223, 10.04, 12.264], [4.104, 9.786, 10.42], [6.21, 3.456, 16.253], [5.732, 9.781, 17.05], [7.77, 3.199, 11.996], [6.013, 5.712, 15.986]]}, "structure_after_r2SCAN": {"cell_angstrom": [10.5, 10.5, 29.0], "elements": "O O Si O Si O Si O O O O Si O Si O O Si O O O O O O Si O O O O Si O O O Si Si Si O O Si O O Si O Si O O Si Si O O Si O Si Si O Si Si O O O O O O O O O O O Si O O Si Si O O Hf Hf O O O Hf Hf O O O O Hf Hf O Hf O Hf Hf O O O O O O O Hf Hf O O O O O O O O O Hf Hf O O O Hf Hf O O Hf O Hf O O O O Hf O Hf Hf O Hf Hf O O O O O Hf O Hf O O O Ag O O O Ag Ag Ag Ag Ag O Ag Ag Ag Ag O O Ag Ag", "tags": "000011001110110101010000001100001000010110110011101011110100011001001010111221221112122122212111212211112111122112121222212221112221122212121221111111111111111111", "positions_angstrom": [[2.664, 7.051, 7.266], [5.564, 3.476, 7.737], [6.219, 0.589, 6.767], [2.446, 10.055, 8.677], [3.769, 4.9, 12.108], [7.86, 0.05, 10.179], [6.163, 3.412, 6.236], [1.375, 8.033, 5.233], [7.633, 2.734, 10.007], [6.739, 6.772, 9.861], [9.373, 8.804, 11.366], [8.824, 4.387, 7.055], [5.021, 5.705, 11.489], [4.837, 2.275, 11.264], [7.292, 1.156, 7.879], [0.01, 6.626, 12.066], [5.41, 6.345, 5.743], [4.111, 7.21, 9.568], [6.736, 7.254, 5.434], [-0.008, -0.044, 9.658], [0.376, 8.959, 7.484], [8.032, 5.595, 7.734], [9.531, 3.603, 8.295], [0.558, 3.048, 8.317], [3.46, 4.846, 8.315], [6.916, 9.828, 6.032], [4.415, 3.491, 12.606], [5.494, 1.132, 10.059], [0.179, 8.973, 5.886], [4.008, 6.889, 5.049], [3.392, 2.081, 8.337], [5.607, 4.732, 5.419], [2.006, 2.859, 11.127], [7.649, 8.38, 6.225], [3.836, 6.4, 8.193], [9.908, 4.815, 5.914], [5.872, 1.86, 5.77], [9.33, 10.319, 10.78], [5.21, 6.528, 7.342], [1.029, 8.133, 9.968], [10.435, 1.651, 13.112], [7.77, 8.082, 7.835], [5.357, 7.026, 10.651], [9.335, 6.812, 9.62], [9.162, 8.438, 5.587], [3.307, 0.58, 7.715], [7.95, 6.799, 8.796], [9.582, 0.87, 11.971], [9.387, 2.832, 13.675], [0.934, 4.253, 5.808], [2.491, 4.401, 11.229], [4.21, 3.451, 8.601], [7.051, 1.334, 9.514], [3.212, 1.738, 11.198], [0.953, 9.384, 8.922], [2.991, 5.902, 14.784], [0.987, 2.714, 5.187], [4.737, 3.482, 10.124], [1.383, 4.032, 7.338], [1.86, 5.415, 5.175], [4.829, 0.07, 7.463], [1.11, 2.837, 9.793], [0.526, 0.686, 14.194], [2.594, 0.757, 6.26], [7.766, 3.491, 6.255], [1.046, 2.585, 12.387], [0.278, 0.039, 5.379], [2.464, 6.873, 5.646], [5.342, 8.246, 11.695], [0.528, 1.597, 7.568], [10.222, 7.512, 10.785], [1.073, 1.298, 6.039], [10.544, 5.353, 18.03], [3.338, 9.597, 15.996], [7.668, 6.048, 19.675], [3.162, 8.926, 23.253], [1.692, 8.929, 21.86], [3.675, 0.248, 19.489], [9.663, 8.937, 21.652], [3.164, 1.924, 23.252], [4.167, 2.319, 19.501], [8.48, 2.177, 17.673], [1.72, 6.77, 15.32], [2.017, 10.678, 23.674], [5.658, 3.774, 20.054], [3.163, 5.422, 23.25], [11.08, 3.676, 22.137], [11.036, 3.811, 20.041], [8.417, 5.428, 23.237], [4.461, 7.175, 23.623], [5.826, 7.177, 22.147], [10.038, 3.487, 18.437], [4.46, 10.675, 23.628], [0.858, 10.236, 20.003], [2.99, 3.93, 19.652], [5.913, 1.72, 12.454], [9.663, 1.927, 21.655], [1.41, 8.529, 18.057], [1.695, 5.425, 21.854], [5.824, 10.676, 22.15], [1.48, 5.632, 19.469], [3.497, 1.75, 17.361], [0.931, 2.938, 17.172], [2.812, 5.71, 17.816], [4.409, 8.93, 21.667], [4.664, 3.878, 17.85], [8.667, 7.416, 18.848], [3.054, 6.914, 20.002], [5.894, 6.922, 20.1], [6.938, 8.928, 21.854], [5.827, 3.676, 22.147], [4.404, 10.404, 17.458], [6.402, 5.613, 18.107], [6.941, 1.925, 21.86], [5.953, 1.582, 18.564], [11.082, 7.177, 22.136], [2.582, 8.957, 19.781], [9.714, 7.18, 23.605], [7.27, 10.674, 23.672], [8.416, 8.928, 23.239], [9.666, 5.429, 21.652], [4.506, 5.548, 19.342], [2.016, 3.677, 23.674], [9.712, 10.679, 23.616], [4.413, 1.923, 21.666], [8.19, 10.138, 19.777], [7.66, 0.358, 18.125], [8.214, 4.189, 19.146], [8.418, 1.926, 23.243], [11.078, 10.679, 22.14], [4.461, 3.672, 23.623], [2.789, 7.868, 16.749], [6.662, 3.528, 17.968], [6.941, 5.428, 21.853], [7.271, 3.68, 23.668], [2.019, 7.174, 23.668], [11.036, 7.325, 20.103], [9.711, 3.678, 23.608], [9.868, 8.997, 19.381], [4.412, 5.423, 21.667], [2.784, 3.629, 17.01], [1.694, 1.928, 21.858], [7.272, 7.178, 23.667], [9.31, 9.82, 17.49], [9.823, 6.721, 16.414], [4.041, 8.542, 18.245], [3.148, 5.889, 13.201], [2.96, 4.33, 15.2], [9.968, 4.731, 12.79], [10.293, 10.457, 15.87], [7.754, 8.542, 15.865], [8.938, 7.215, 13.821], [5.824, 3.363, 14.216], [4.212, 6.748, 15.46], [5.814, 7.672, 14.006], [8.783, 2.267, 15.605], [6.112, 10.12, 12.256], [3.843, 9.794, 10.645], [6.985, 3.699, 15.963], [6.307, 9.927, 16.936], [7.808, 2.946, 12.067], [6.944, 5.97, 15.864]]}, "run_times": ["melt and quench of 2 cells with the learned potential PET-MAD, 64 runs (162 atoms): 2,714 to 6,648 s each on 4 vCPUs (AMD EPYC, Intel Xeon).", "r²SCAN relaxation, 126 runs (162 atoms): 126 to 1,139 s each on 16 vCPUs (AMD EPYC, Intel Xeon).", "HSE06 single point, 3 runs (162 atoms): 479 to 527 s each on 16 vCPUs (AMD EPYC)."]}